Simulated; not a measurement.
{"material": "amorphous Ge₃₉Te₆₁", "family": "selector and phase-change alloys", "design": {"base": "Ge", "second": "Te", "second_percent": 61, "third": null, "third_percent": 0, "fourth": null, "fourth_percent": 0}, "nominal_atomic_percent": {"Ge": 39.0, "Te": 61.0}, "method": "One cell of this glass, which learned potentials quenched from the melt and DFT then relaxed. One cell's values scatter about the glass's. The melts were cooled under a load, which was chosen to bring six trial glasses near their measured densities. So fast a quench leaves more disorder than a real glass has, and the composition may really crystallise or unmix. VASP then calculated the cells in r²SCAN+rVV10 at one k-point, without spin. A cell counts as relaxed if no force is over 0.15 eV/Å. A learned potential proposes how the ions follow a strain or a field, and directions in which it slides are pinned. That can leave one cell's modulus a fifth too high. The moduli are Voigt's averages, an upper bound. Neighbours are counted within 0.4 Å of the sum of their covalent radii but not across four-membered rings, and their means are over the atoms. The mean bond length averages each kind of bond's median. The formation energy is from the elements' crystals and molecules, whose runs had their own cutoff and k-meshes, with no correction. The electrons' responses are plain r²SCAN's. The spectrum is of independent electrons on a finer mesh, with the empty bands raised by HSE06's shift. Tauc's line is fitted where α is 100,000 to 400,000 per cm. The index is at 1550 nm, from that spectrum alone. The index leaves out the defects' absorption, below the Tauc gap or under 0.25 eV in r²SCAN. A nearly gapless cell's index can be a fifth from the others'.", "check_against_measurements": {"summary": "Against measurements on chalcogenide films and glasses, this method's mean error, and its root-mean-square error in a change, were: density 3% low and 4% (32 cases, and 1 with no value); Young's modulus 14% low and 20% (32 cases); index 7% high and 11% (18 cases); dielectric constant κ 4% high and 24% (8 cases, and 2 with no value); Tauc gap 22% low and 29% (27 cases). Over amorphous materials of all sorts, they were 1% high and 2% for 50 bond lengths, and 1% high and 13% for 53 coordination numbers. Between like materials the Tauc gap did no better than predicting no change. There were too few cases to judge dielectric constant κ. No formation energy or thermal conductivity was compared.", "properties": {"density": {"bar": "met", "least_change_taken_as_resolved": "10%"}, "Young's modulus": {"bar": "missed, with an error in a change of 20%, against a bar of 13% and 44% for predicting no change", "least_change_taken_as_resolved": "22%"}, "refractive index": {"bar": "missed, with an error in a change of 11%, against a bar of 3.5% and 22% for predicting no change", "least_change_taken_as_resolved": "13%"}, "mean bond length": {"bar": "missed, with an error in a change of 2.7% among films, against a bar of 2% and 22% for predicting no change", "least_change_taken_as_resolved": "4%"}, "mean coordination number": {"bar": "missed, with an error in a change of 13% (15% among films), against a bar of 10% and 69% for predicting no change", "least_change_taken_as_resolved": "17%"}}, "failed": {"Tauc gap, between like materials": "an error in a change of 29%, against a bar of 9% and 24% for predicting no change"}}, "atoms_in_the_cell": {"Ge": 39, "Te": 61}, "density_g_per_cm3": 5.644, "youngs_modulus_gpa": 29.679, "mean_coordination": 2.76, "mean_bond_length_angstrom": 2.707, "formation_energy_ev_per_atom": 0.048, "bulk_modulus_gpa": 21.885, "shear_modulus_gpa": 11.648, "failures": [], "structure_from_the_learned_potential": {"cubic_cell_side_angstrom": 14.59, "positions_angstrom": {"Ge": [[2.765, 14.519, 10.904], [4.003, 4.53, 13.837], [6.234, 3.161, 3.444], [7.482, 4.796, 8.441], [8.512, 5.47, 0.392], [6.372, 7.012, 1.646], [6.035, 0.393, 9.689], [11.025, 9.557, 0.261], [6.406, 12.193, 5.37], [8.308, 10.53, 3.059], [0.007, 3.758, 6.145], [4.204, 3.775, 6.672], [1.994, 12.48, 12.27], [1.133, 10.589, 13.729], [0.091, 1.711, 12.949], [10.564, 13.051, 5.276], [6.354, 8.552, 5.658], [13.754, 8.148, 7.212], [5.935, 14.174, 13.329], [9.075, 13.481, 1.016], [9.067, 5.215, 4.372], [0.0, 3.072, 2.244], [11.871, 6.042, 13.502], [11.119, 3.555, 11.052], [8.872, 11.709, 8.284], [2.909, 10.087, 6.012], [2.03, 8.546, 9.807], [12.887, 6.329, 2.956], [4.085, 8.7, 12.819], [13.333, 0.757, 9.623], [10.063, 1.336, 7.93], [13.098, 13.073, 13.881], [5.331, 14.411, 2.446], [9.113, 8.115, 8.368], [13.744, 1.448, 5.311], [9.242, 14.172, 11.646], [6.33, 6.248, 11.493], [11.553, 7.814, 4.368], [13.083, 10.437, 11.045]], "Te": [[14.141, 11.216, 1.037], [0.093, 14.196, 6.966], [1.659, 4.303, 3.936], [12.275, 3.844, 3.193], [2.278, 11.483, 3.969], [13.438, 7.282, 0.605], [8.493, 11.042, 0.298], [11.047, 13.204, 9.195], [3.882, 6.077, 1.408], [6.721, 4.237, 13.302], [1.237, 14.441, 14.281], [8.214, 0.79, 14.025], [11.211, 11.3, 12.645], [5.189, 10.561, 7.237], [14.562, 12.556, 10.563], [5.33, 3.472, 9.138], [9.492, 8.065, 2.821], [9.888, 7.695, 13.122], [4.795, 12.705, 0.557], [6.594, 8.352, 13.313], [13.262, 9.746, 4.614], [6.358, 5.68, 4.269], [6.477, 7.184, 8.137], [10.641, 3.866, 14.119], [8.624, 3.249, 2.42], [7.874, 14.145, 3.26], [6.844, 12.73, 11.377], [0.42, 6.164, 8.734], [2.019, 2.293, 7.263], [5.776, 9.475, 2.844], [13.321, 5.334, 11.448], [12.226, 1.084, 12.254], [3.345, 6.395, 11.827], [11.15, 1.045, 5.048], [12.232, 2.979, 8.477], [3.082, 6.581, 7.789], [7.512, 13.781, 7.359], [0.248, 0.626, 3.009], [3.66, 7.662, 5.22], [8.64, 3.459, 6.553], [2.906, 9.298, 0.455], [9.131, 10.151, 6.212], [1.124, 10.316, 7.872], [3.796, 10.538, 10.985], [4.517, 1.444, 12.208], [0.117, 8.73, 12.136], [0.269, 3.912, 14.358], [11.527, 14.299, 1.337], [11.813, 11.944, 3.157], [9.123, 5.709, 10.273], [3.74, 13.73, 8.673], [8.658, 1.856, 10.395], [4.074, 13.841, 4.741], [5.828, 1.631, 5.585], [8.231, 10.061, 10.141], [12.589, 12.289, 6.965], [12.022, 9.065, 9.103], [4.513, 2.226, 1.736], [1.121, 2.116, 10.532], [0.591, 6.912, 4.013], [11.373, 6.518, 6.566]]}}, "structure_relaxed_by_dft": {"cubic_cell_side_angstrom": 14.617, "positions_angstrom": {"Ge": [[2.796, 14.574, 10.849], [3.93, 4.382, 13.895], [6.236, 3.203, 3.412], [7.559, 4.821, 8.429], [8.435, 5.252, 0.424], [6.374, 7.089, 1.537], [6.037, 0.223, 9.613], [11.039, 9.702, 0.346], [6.403, 12.243, 5.332], [8.263, 10.511, 3.058], [0.106, 3.679, 6.232], [4.264, 3.756, 6.673], [2.037, 12.611, 12.395], [1.197, 10.651, 13.823], [0.157, 1.777, 12.975], [10.56, 13.055, 5.253], [6.299, 8.575, 5.564], [13.886, 8.202, 7.25], [5.777, 14.192, 13.308], [8.983, 13.506, 0.951], [9.169, 5.163, 4.411], [0.007, 3.129, 2.247], [11.821, 6.177, 13.54], [11.123, 3.654, 11.094], [9.027, 11.779, 8.346], [2.91, 10.115, 5.967], [2.045, 8.492, 9.969], [12.793, 6.399, 3.077], [4.026, 8.518, 12.846], [13.475, 0.833, 9.696], [10.16, 1.273, 8.101], [13.193, 13.17, 13.922], [5.276, 14.446, 2.472], [9.254, 8.207, 8.394], [13.795, 1.407, 5.234], [9.23, 14.148, 11.653], [6.291, 6.091, 11.447], [11.406, 7.929, 4.459], [13.126, 10.556, 11.136]], "Te": [[14.313, 11.396, 1.157], [0.034, 14.124, 6.898], [1.655, 4.388, 4.003], [12.289, 3.879, 3.221], [2.175, 11.582, 4.016], [13.387, 7.322, 0.699], [8.457, 11.019, 0.31], [11.122, 13.301, 9.33], [3.946, 5.99, 1.409], [6.662, 4.103, 13.317], [1.446, 14.601, 14.323], [8.097, 0.76, 13.949], [11.262, 11.502, 12.733], [5.194, 10.598, 7.196], [0.06, 12.618, 10.632], [5.404, 3.506, 9.158], [9.53, 8.09, 2.657], [9.961, 7.926, 13.131], [4.74, 12.663, 0.632], [6.559, 8.202, 13.309], [13.282, 9.766, 4.657], [6.437, 5.693, 4.277], [6.65, 7.257, 8.101], [10.656, 3.918, 14.135], [8.608, 3.158, 2.297], [7.855, 14.226, 3.216], [6.836, 12.697, 11.361], [0.658, 5.966, 8.434], [2.155, 2.156, 7.211], [5.717, 9.525, 2.794], [13.166, 5.531, 11.425], [12.299, 1.109, 12.253], [3.233, 6.198, 11.817], [11.169, 1.047, 5.156], [12.277, 3.023, 8.554], [3.317, 6.6, 7.945], [7.595, 13.796, 7.378], [0.129, 0.601, 2.847], [3.652, 7.644, 5.274], [8.753, 3.429, 6.576], [2.856, 9.16, 0.455], [9.219, 10.141, 6.281], [1.122, 10.161, 7.9], [3.81, 10.371, 10.988], [4.5, 1.549, 12.099], [0.086, 8.827, 12.265], [0.226, 4.022, 14.377], [11.448, 14.298, 1.276], [11.86, 11.982, 3.109], [9.146, 5.732, 10.331], [3.742, 13.573, 8.653], [8.649, 1.86, 10.428], [4.11, 13.912, 4.822], [5.988, 1.658, 5.574], [8.3, 10.163, 10.211], [12.614, 12.267, 6.944], [12.152, 9.237, 9.119], [4.411, 2.255, 1.769], [1.187, 2.196, 10.556], [0.527, 6.993, 4.07], [10.859, 6.512, 6.579]]}}, "run_times": ["melt and quench on a learned NEP in LAMMPS, and an anneal on PET-MAD-S 1.6, 6 runs (100 atoms): 692 to 911 s each on 4 vCPUs (Intel Xeon).", "r²SCAN+rVV10 relaxation in VASP, 6 runs (100 atoms): 716 to 2,021 s each on 16 vCPUs (AMD EPYC, Intel Xeon).", "r²SCAN response to a field in VASP, 3 runs (100 atoms): 1,626 to 4,010 s each on 16 vCPUs (AMD EPYC, Intel Xeon).", "r²SCAN+rVV10 force constants in VASP, 3 runs (100 atoms): 577 to 1,192 s each on 16 vCPUs (AMD EPYC, Intel Xeon).", "r²SCAN+rVV10 elastic constants in VASP, 6 runs (100 atoms): 863 to 1,800 s each on 16 vCPUs (AMD EPYC, Intel Xeon).", "HSE06 levels in VASP, 4 runs (100 atoms): 159 to 262 s each on 16 vCPUs (AMD EPYC).", "r²SCAN optical spectrum in VASP, 4 runs (100 atoms): 444 to 688 s each on 16 vCPUs (AMD EPYC, Intel Xeon).", "r²SCAN response to a field in VASP, with no result: 112 s on 16 vCPUs (AMD EPYC)."]}